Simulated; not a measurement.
{"formula": "Nb3Ge", "space_group": "Pm-3n", "property": "magnetic ground state among collinear orders", "method": {"name": "r²SCAN", "program": "dft", "known_error": "On metals with no moment on V to Ni or in an f shell in our tests, it told rightly whether a magnet has a net moment or is an antiferromagnet in 4 of 7, gave moments to 7 of 18 that have no magnetic order, and made weak magnets' moments several times too large."}, "notes": ["The moments are spins alone, and a site's is that within a sphere whose radius is about 0.4 of its atom's shortest bond.", "A real form can lie above another if it is made at high pressure or temperature. DFT can also misrank two forms, as r²SCAN puts rutile above anatase, and hcp Co above bcc."], "caution": "Some of these results are doubtful; see the notes after them.", "values": {"magnetic_order": "ferromagnetic", "kind_of_order_is_decided_in_this_method": false, "net_moment_μB_per_formula_unit": 0.51, "magnetisation_T": 0.087, "site_moments_μB": {"Nb": 0.09}, "spin_polarisation_at_fermi_level_percent": -9, "list_of_orders": [{"order": "parallel spins", "energy_meV_per_magnetic_atom": 0}, {"order": "no moments", "energy_meV_per_magnetic_atom": 1.6}]}, "structure": {"cell": {"a": 5.147}, "sites": [["Nb", "6c", 0.25, 0, 0.5], ["Ge", "2a", 0, 0, 0]], "relaxed_in": "r²SCAN", "starting_structure": "a calculated one from the Materials Project"}, "ground_state": {"method": "r²SCAN", "program": "dft", "energy_above_hull_meV_per_atom": 50}, "notes_on_the_results": {"notes": ["By their coarse meshes of k-points, the list's energies can be several meV off.", "The polarisation is averaged over about 0.1 eV, and is negative since it favours the minority spin.", "Another structure of this formula, one from the Materials Project in space group P4_2/n, lies 42 meV per atom below the crystal.", "The magnetic order is undecided, since the lowest states are too close to rank with confidence. One of them has no moments, and the values are for another. DFT often gives a metal weak moments that the real one lacks, so this one's may not be real.", "This is the lowest state found from seven collinear starts. The list's distances and energies, per Nb, are from rougher runs with fewer k-points, on the structure relaxed from parallel spins. With the full k-points, and relaxed only where that promised a gain, the best other state lies 1.5 meV per Nb higher."]}}